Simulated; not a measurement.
{"formula": "SrMgIrZn2", "space_group": "P4/mmm", "property": "optical response and colour of a metal", "method": {"name": "r²SCAN", "program": "dft", "known_error": "In our tests on 21 metals, its reflectance near 633 nm missed the measured one by 4 percentage points in the median, but by 19 to 28 in copper, TiN and AuAl₂, and in an earlier test by 38 in VN."}, "notes": ["The spectrum is that of independent particles, without local fields or spin–orbit coupling. The free electrons' damping isn't calculated, but taken as 0.1 eV. The transitions between bands are smeared by 0.1 eV, and their lifetimes, which would smooth peaks and dips, are left out.", "A reflectance is a flat surface's at normal incidence, and the colour is that of its mirror reflection in daylight. They and ε are means over polarisations. The film is free-standing and has that mean ε, and the sunlight is AM1.5G. The sphere is far smaller than the wavelength, and a value for a range is a mean over photon energy. The dip is the lowest clear local minimum from 390 to 750 nm, and its place is only rough.", "The lowest plasmon is taken as the first energy at which ε₁ rises through zero with an ε₂ under 2, or under 5 if that zero is sharp. The strongest peak of energy loss can lie far higher. Over 8 eV ε₁ often grazes zero, so the plasmon can be many eV wide, and another zero could have counted. Its energy hasn't been tested against measurement."], "structure": {"cell": {"a": 4.868, "c": 4.886}, "sites": [["Sr", "1a", 0, 0, 0], ["Mg", "1c", 0.5, 0.5, 0], ["Ir", "1d", 0.5, 0.5, 0.5], ["Zn", "2e", 0, 0.5, 0.5]], "relaxed_in": "r²SCAN", "starting_structure": "a calculated one from the Alexandria database"}, "values": {"unscreened_plasma_energy_of_free_electrons_eV": 4.72, "least_unscreened_plasma_energy_over_polarisations_eV": 4.59, "polarisation_of_plasmon_and_onset": "none, as they are those of the mean ε", "lowest_plasmon_eV": 12.07, "interband_onset_eV": null, "reflectance_percent": {"450 nm": 35, "550 nm": 31, "633 nm": 28, "650 nm": 28}, "permittivity_at_633_nm": {"ε1": 5.0, "ε2": 6.4}, "dip_in_reflectance": {"wavelength_nm": 730, "reflectance_percent": 24}, "interband_ε2": {"0.5 eV": 1.7, "0.75 eV": 1.3, "1 eV": 2.4, "1.25 eV": 5.7, "1.5 eV": 4.0, "2 eV": 6.3, "3 eV": 9.8, "5 eV": 6.4}, "colour_CIELAB": {"L*": 63, "a*": -2, "b*": -7, "C*": 7}, "sunlight_absorbed_by_an_opaque_piece_percent": 56, "daylight_through_a_10_nm_film_percent": 47, "width_of_hyperbolic_range_eV": 0.0, "absorption_of_a_small_sphere_in_water_um2_per_um3": {"400 to 700 nm": 16, "700 to 1350 nm": 17}, "mean_interband_ε2_from_800_to_2500_nm": 3.1}, "ground_state": {"method": "r²SCAN", "program": "dft", "energy_above_hull_meV_per_atom": 67, "magnetic_order": "none"}, "notes_on_the_results": {"notes": ["The free electrons' plasma energy is 4.72 eV (4.8 across c and 4.6 along c). The mean ε₁ first rises through zero at 1.51 eV, but with an ε₂ of 4.5 that is too damped to count as a plasmon. With such a loss a zero counts only if its width is under a fifth of its energy, and this one's width is 0.49 eV. The lowest zero that is sharp, or has little loss, is the plasmon at 12.07 eV. By axis, the lowest plasmons are: none under 8 eV (a zero at 1.39 eV is too damped) across c and 1.66 eV along c.", "Up to 8 eV, the mean ε₂ of the transitions between bands has local peaks of 5.7 at 1.3 eV and 10 at 2.6 eV. It is already over 1 at 0.3 eV, the lowest energy that is looked at, so no onset is given. A clear window, in which it stays under 1 just above the plasmon, is looked for only where the plasmon lies under 5 eV.", "At 633 nm, depending on the polarisation, it reflects 30% across c and 23% along c, a contrast of 7 points.", "Between 0.5 and 5 eV, a small sphere of it in water absorbs with its most prominent peak at 1.22 eV, where its cross-section for each volume is 23 μm² per μm³ and ε is −3.3 + 4.5i. By 5 eV that cross-section has risen further, to 79. The sphere's plasmon needs ε₁ near −3.5 and a small ε₂.", "From 4.20 eV to 4.73 eV, ε₁ is negative for one polarisation and positive for another, and that is the widest of several such stretches. But to count as hyperbolic it has to be larger in size than ε₂ in both, and no such range is 0.05 eV wide. Within that stretch it comes nearest at 4.52 eV, where ε is −2.0 + 8.7i across c and 2.0 + 8.5i along c."]}, "run_times": {"this_property": ["r²SCAN single point with independent-particle optics (5 atoms, 500 k-points, 75 bands, k·p interpolation between the k-points): 61 s on 4 vCPUs (Intel Xeon)."]}}